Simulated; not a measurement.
{"formula": "HfOS", "space_group": "P2_13", "property": "point defect", "of": {"defect": "O vacancy"}, "method": {"name": "r²SCAN supercell at one k-point, searched from several starting structures in PBEsol, relaxed in VASP, given its energies by single points in our DFT code, corrected for its size, and set against HSE06's band edges", "program": "VASP 6.6.1 for the supercells' structures, with our DFT code for their energies, our DFT code for the band edges and the permittivity, and pydefect 0.10.1 for the correction", "known_error": "Seven anion vacancies' levels were 0.6 eV from measured ones on average; formation energies were 0.5 eV off for Schottky and Frenkel pairs, nearly all in halides, and a like calculation of neutral oxygen vacancies was 0.8 eV off. All those tests but the oxygen vacancies' had VASP's energies for the supercells, and not our DFT code's. The cells weren't relaxed again in our DFT code, which would usually change the energies only slightly. A capture's relaxation and emission peak are more sensitive to that."}, "notes": ["Charges from +2 to 0 were calculated, in a supercell of 48 atoms whose images lie 9.8 Å apart. There, at one mean-value k-point, away from Γ, VASP relaxed six defect structures with PBEsol, and then, with r²SCAN, the best at each charge that the defect held. A relaxation stops, often at its first step in the second functional, once it is predicted to gain under 4 meV more in the first or 8 meV in the second, and that gain is counted. One that runs out of steps may have up to 50 meV left. The size correction (after Kumagai and Oba) uses a static permittivity of 15.4.", "The remaining notes are on the crystal's structure and ground state.", "The gap in r²SCAN is typically 20 to 30% too narrow, by our tests.", "With spin–orbit coupling a gap in r²SCAN is usually too narrow, so it needn't be nearer the real one than the gap without."], "caution": "Some of these results are doubtful; see the notes after them.", "values": {"host_band_gap_eV": 4.01, "stable_charges": [2, 1, 0], "further_charges_may_be_stable": true, "transition_levels": [{"charges": "+2/+1", "above_valence_band_eV": 1.85, "below_conduction_band_eV": 2.16}, {"charges": "+1/0", "above_valence_band_eV": 2.35, "below_conduction_band_eV": 1.66}], "formation_energy_with_fermi_level_at_valence_band_top_eV": {"+2": -2.93, "+1": -1.08, "0": 1.27}, "formation_energy_with_fermi_level_in_mid_gap_eV": 0.93, "growth_for_these_energies": {"favours_the_defect": "most", "chemical_potentials_from_elements_at_0_K_eV": {"O": -5.03}, "in_equilibrium_with": ["solid HfO₂ from the Materials Project", "solid Hf₅S₈ (structure by analogy)"]}, "opposite_growth": {"chemical_potentials_from_elements_at_0_K_eV": {"O": -3.04}, "in_equilibrium_with": ["solid HfO₂ from the Materials Project", "solid HfS₃ from the Materials Project"], "adds_to_formation_energy_eV": 1.99}, "unpaired_electrons": {"+2": 0, "+1": 1, "0": 0}, "capture_of_a_carrier": {"charge_before": 2, "captures": "electron", "zero_phonon_line_eV": 2.16, "relaxation_energy_eV": 0.59, "mean_phonon_energy_meV": 22, "huang_rhys_factor": null, "classical_barrier_to_nonradiative_capture_eV": null, "emission_peak_if_radiative_eV": 1.57, "emission_width_at_300_K_eV": 0.42}}, "structure": {"cell": {"a": 5.681}, "sites": [["Hf", "4a", 0.32, 0.32, 0.32], ["O", "4a", 0.9048, 0.9048, 0.9048], ["S", "4a", 0.5812, 0.5812, 0.5812]], "relaxed_in": "r²SCAN", "starting_structure": "a calculated one from the Materials Project"}, "ground_state": {"method": "r²SCAN", "program": "our DFT code", "energy_above_hull_meV_per_atom": 0, "magnetic_order": "none"}, "notes_on_the_results": {"notes": ["Aligned by the mean electrostatic potential, HSE06's valence-band top lies 0.40 eV below r²SCAN's, and its conduction-band bottom 0.33 eV above r²SCAN's, whose gap is 3.28 eV with the supercell's settings. These values leave out spin–orbit coupling, which narrows the ground state's gap by 0.11 eV. Unless it is said below, a deep level stays put while those edges move, so its depth changes by that edge's shift.", "The formation energies and levels are from single points in our DFT code with r²SCAN, at the same k-point, on the structures that VASP relaxed: the perfect cell's and the defect's at charges of +2, +1 and 0. The elements' energies are our DFT code's too, as the chemical potentials are. The structures, the spins, the orbitals that decide which states count and the relaxation that follows a capture are VASP's. So are r²SCAN's own gap and band edges above.", "At a charge of +2, its 3 nearest Hf (at first 2.08 Å away) move about 0.35 Å outwards. At a charge of +1, with one unpaired electron and 82% of the atoms' spin on three Hf, its 3 nearest Hf (at first 2.08 Å away) move about 0.15 Å outwards. At a charge of 0, its 3 nearest Hf (at first 2.08 Å away) move about 0.05 Å outwards.", "At a charge of +2 the defect can capture an electron from the conduction-band bottom, which frees 2.16 eV. The atoms then move, by 4.5 amu^½ Å in mass-weighted distance, and give 0.59 eV to phonons, so the emission peaks at 1.57 eV. Of that relaxation, 0.19 eV is the correction for the cell's size, mostly for the ions' polarisation beyond it. The motion and its forces are only those within the cell. By the forces that set off that motion, the phonons' mean energy is 22 meV. That makes the band 0.27 eV wide at half its height in the cold, and 0.42 eV at 300 K. The classical barrier to capture and the Huang–Rhys factor are too sensitive to the small forces that were left on the initial structure to be given. Any error in HSE06's gap passes into these energies. Stiff modes rule the phonons' mean energy, so a Huang–Rhys factor made from it would be a lower bound. In our tests in GaN, this method's emission peaks were 0.15 to 0.9 eV too low.", "No run was made at a negative charge, since the search stops where PBEsol shows no level of the defect's own for more electrons, so such a state isn't ruled out.", "O₂ is taken as no richer than at 1000 K and 1 bar, and all else is at 0 K. With the Fermi level less than 1.46 eV above the valence-band top its energy is below zero, so it would form until it had pushed the Fermi level back.", "HSE06 often makes so wide a gap too narrow, by a few tenths of an eV or, in the widest, by over 2 eV, so levels may lie further from one edge or both than is given, and one just inside the true gap may be missed. The edges' error also passes into the formation energies of charged states, and of those with a shallow or localised carrier.", "The remaining notes are on the crystal's structure and ground state.", "Learned potentials relaxed some other structures of this formula and put them higher, and DFT didn't calculate them, so one may still be lower."]}, "run_times": {"this_property": ["Our DFT code, r²SCAN single point, 5 runs: from 14 s (12 atoms, 54 k-points) to 54 s (47 atoms, 1 k-point, spin-polarised, charged cell) on 4 vCPUs (Intel Xeon), summing to 2.3 min.", "Our DFT code, HSE06 single point with band energies (12 atoms, 32 k-points, bands at 2 k-points): 25 s on 16 vCPUs (AMD EPYC).", "Our DFT code, r²SCAN single point with band energies (12 atoms, 5×5×5 k-mesh, bands at 4 k-points): 9 s on 4 vCPUs (AMD EPYC).", "Our DFT code, r²SCAN DFPT Γ-point phonons, permittivity and Born charges with their ground state (12 atoms, 54 k-points, further k-points of its own for the field's response): 19 s on 16 vCPUs (AMD EPYC).", "pydefect, finite-size charge corrections, 8 runs: 2 to 3 s each on 4 vCPUs, summing to 21 s.", "Its runs, timed or not, include those on the perfect crystal, and any on an element, but not those behind its hull of competing phases."]}}